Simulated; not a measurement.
{"formula": "ErMoB4", "space_group": "Pbam", "property": "surface energy and band edges", "of": {"face": "(1 0 0)", "termination": "B (out of ErMoB), with B at 0.48 Å, ErMo (out of ErMoB) at 1.43 Å and B at 1.52 Å beneath it as cut"}, "method": {"name": "r²SCAN on a slab, with HSE06 for the band edges that are marked so", "program": "our DFT code", "known_error": "In our tests on ten faces, ionisation energies were on average 0.4 eV off in HSE06 and 0.8 in r²SCAN, and up to 1.1 and 1.7 too low (MgO), and seven faces' affinities 0.3 and 0.4 eV off on average, and up to 0.9 and 1.2; the surface energy is untested."}, "notes": ["The band edges given are the crystal's own.", "Broken B–B bonds may be left dangling, and a face that rebonds can have a far lower energy and other band edges.", "The surface stress is rough: in our test on one face of a metal, it went from 0.8 to 1.9 N/m with the mesh and the thickness.", "The cut isn't flat, but goes round some atoms.", "The band edges leave out the 4f levels of Er, which may really lie in the gap and set the ionisation energy or the affinity.", "The slab is bare and stoichiometric. A learned potential (PET-OMat) chose its cut and starting positions, from which r²SCAN relaxed it, with its middle held. A reconstruction may have been missed.", "The remaining notes are on the crystal's structure and ground state.", "Er is calculated as trivalent, with its 4f electrons held in the core, so their moment and levels are left out. Its PAW file is pslibrary's, regenerated with an added f projector that was set by agreement with VASP.", "In an intermetallic compound, boride, carbide or silicide of a transition metal, the gap in r²SCAN can be too wide as well as too narrow."], "caution": "Some of these results are doubtful; see the notes after them.", "structure": {"cell": {"a": 5.993, "b": 11.574, "c": 3.6}, "sites": [["Er", "4g", 0.1277, 0.1494, 0], ["Mo", "4g", 0.1293, 0.4167, 0], ["B", "4h", 0.0235, 0.694, 0.5], ["B", "4h", 0.1144, 0.5478, 0.5], ["B", "4h", 0.1329, 0.9682, 0.5], ["B", "4h", 0.2127, 0.8137, 0.5]], "relaxed_in": "r²SCAN", "starting_structure": "a calculated one from the Materials Project", "slab": {"atoms": 72, "thickness_A": 18.0, "surface_cell": {"a": 3.6, "b": 11.57, "gamma": 90.0}}}, "values": {"surface_energy_J_per_m2": 2.98, "ionisation_energy_eV": 4.58, "electron_affinity_eV": 4.25, "ionisation_energy_hse06_eV": 4.74, "electron_affinity_hse06_eV": 4.21, "work_function_eV": 4.4, "gap_at_face_eV": 0.0, "tensile_surface_stress_averaged_over_directions_N_per_m": 0.9, "outer_atoms_move_out_from_slab_middle_A": {"B": -0.27}}, "ground_state": {"method": "r²SCAN", "program": "our DFT code", "energy_above_hull_meV_per_atom": 0, "magnetic_order_without_4f_moments": "none"}, "notes_on_the_results": {"notes": ["The face has states of its own at the Fermi level. Moments or a larger reconstruction could open a gap and lower the energy.", "HSE06 was run on a mesh that is coarse for a slab with no gap, so its band edges are less sure.", "The cut breaks 48.0 Er–B (2.65 to 2.81 Å), 14.4 Er–Mo (3.06 to 3.10 Å) and 9.6 B–B (1.75 to 1.79 Å) bonds per nm², for the two new faces together."]}, "run_times": {"this_property": ["The learned potential PET-OMat, first guess at the structure, which DFT may not use (24 atoms): 10 s on 4 vCPUs (AMD EPYC).", "The learned potential PET-OMat, screening and relaxations of candidate slabs, 3 runs (at most 128 atoms): from 49 s (1 face) to 3.7 min (14 faces) on 16 vCPUs, summing to 5.8 min.", "Our DFT code, r²SCAN relaxation in a fixed cell, 9 runs (cell with vacuum): from 22 s (24 atoms, 77 k-points, 4 steps) to 4.3 min (192 atoms, 12 k-points, 7 steps) on 16 vCPUs (AMD EPYC), summing to 12 min.", "Our DFT code, r²SCAN single point, 10 runs: from 20 s (24 atoms, 880 k-points) to 5.3 min (192 atoms, 30 k-points, cell with vacuum) on 16 vCPUs (AMD EPYC), summing to 15 min.", "Our DFT code, r²SCAN single point, 2 runs (cell with vacuum): 23 s (24 atoms, 24 k-points) and 50 s (48 atoms, 12 k-points) on 4 vCPUs (AMD EPYC).", "Our DFT code, HSE06 single point with band energies (24 atoms, 64 k-points, bands at 6 k-points): 5.6 min on 16 vCPUs (AMD EPYC).", "Our DFT code, r²SCAN single point with band energies, 2 runs (24 atoms, bands at 1 k-point): 12 s (64 k-points) and 13 s (72 k-points) on 4 vCPUs (AMD EPYC).", "Our DFT code, HSE06 single point, unfinished (120 atoms, 6 k-points, cell with vacuum): 5.0 h on 32 vCPUs (AMD EPYC).", "Our DFT code, HSE06 single point, 2 runs (cell with vacuum): 4.4 min (24 atoms, 24 k-points) and 21 min (48 atoms, 12 k-points) on 16 vCPUs (AMD EPYC).", "Together these used 177 vCPU-hours.", "These runs were for 3 cuts of its faces together."]}}